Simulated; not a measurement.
{"material": "amorphous SiO₂/largely crystalline HfO₂ with an oxide layer of 50% In and 50% Th", "family": "dipole layers between amorphous silica and largely crystalline hafnia", "design": {"dopant": "Th", "codopant": "In", "share": 50}, "added_cations_1e14_per_cm2": {"In": 3.63, "Th": 3.63}, "method": "Learned potentials made this structure. NEP89 quenched the two films, and PET-MAD relaxed them, and then, with every mass set to 25 u, melted the middle of the stack at 5000 K, held it at 3200 K for 4.5 ps, cooled it to 1400 K in 9 ps and then to 100 K, and relaxed it. r²SCAN at 500 eV (PAW, Γ point, dipole correction) then relaxed it for up to 12 steps, towards 0.12 eV/Å. Atoms tagged 0 stayed where the potentials put them, and those tagged 2 moved as one body. The undoped stacks' and crystalline oxides' values were calculated beforehand in the DFT code, with the same PAW files. A threshold shift is the vacuum step of a blank, which is the same stack with a layer of HfO₂, less this stack's.", "check_against_measurements": "This method missed its check: for six elements, differences between mean shifts were 0.32 V off, where 0.25 was allowed and predicting no change gives 0.44. That supports a large change's direction, and not its size. The other quantities are unchecked. No measured shift was compared for In. No measured shift was compared for Th.", "limits": "There is no silicon channel, gate metal or fixed charge, and the layer was put at the interface by hand. The potentials have no explicit long-range electrostatics. PET-MAD's energies favour large dipoles more than r²SCAN's do, so it probably exaggerates differences between layers. The slab's free faces can set its gap. The melt's height is fixed by an assumed volume for each oxide, which the added thickness mostly repeats.", "note": "This is one small glass. Its step scatters from glass to glass by 0.6 to 1.2 V, depending on the layer, so only the mean of many is a prediction. A state's shares are as the DFT code divides it among the atoms, and another division would give other shares.", "zero_of_the_shifts": "The blank only adds HfO₂ to HfO₂, which should shift nothing, yet its vacuum step lies 0.26 ± 0.05 V from that of the stack with no layer, for an unknown cause. So the zero of these shifts is unsure by about that much, and those from the blank were mostly more negative than the measured ones. This layer's mean shift is negative from the blank and positive from the stack with no layer, so the calculation doesn't show which way it moves a threshold.", "threshold_shift_of_all_cells_V": {"mean": -0.2, "standard_error": 0.065, "cells": 126, "mean_from_the_stack_with_no_layer": 0.063}, "r2SCAN": {"vacuum_step_hafnia_less_silica_eV": -1.055, "slab_gap_eV": 3.823, "highest_filled_state_shares": {"Si": 0.01, "O": 0.95, "Hf": 0.02, "Th": 0.02, "In": 0.01}, "lowest_empty_state_shares": {"Si": 0.02, "O": 0.53, "Hf": 0.09, "Th": 0.07, "In": 0.28}, "threshold_shift_V": -0.212, "largest_force_left_eV_per_angstrom": 0.12, "dopants": {"In": {"effective_coordination_number": 4.17, "oxygen_bond_angstrom": 2.108, "share_of_its_oxygens_on_Si": 0.44, "share_of_its_oxygens_on_Hf": 0.72}, "Th": {"effective_coordination_number": 5.87, "oxygen_bond_angstrom": 2.381, "share_of_its_oxygens_on_Si": 0.12, "share_of_its_oxygens_on_Hf": 0.96}}, "Si_O_Si_bridges": 41, "oxygens_on_one_Si": 14, "O_O_bonds": 0}, "structure_from_the_learned_potentials": {"cell_angstrom": [10.5, 10.5, 29.0], "elements": "Si O Si O O O O O O Si O O Si O O O Si O O O Si O O O Si O O O O O Si O Si Si Si Si Si Si O O O O O Si Si O O O Si O O Si O Si Si O O Si O Si O O O O Si O O O O O Si O O O O Hf O O O O Hf O O Hf O Hf Hf O O O O O Hf O Hf O Hf O Hf Hf Hf O Hf O Hf O Hf O Hf O O Hf O O Hf O Hf O O O O O O Hf Hf Hf Hf O O O O Hf O O O O O O O O O Hf O O Th O Th O O Th O O O O In O O In O O O O Th O In In", "tags": "1101011001111011100000001111101011110001110010010010100110011011100100011222211212221212111121121112121222112221121122111211122112222222111122121111111111111111111111", "positions_angstrom": [[9.232, 2.6, 11.585], [10.483, 3.498, 12.168], [9.562, 9.841, 6.417], [9.106, 7.94, 10.135], [8.583, 8.67, 5.809], [2.118, 4.875, 11.843], [0.659, 9.02, 11.644], [3.155, 3.699, 7.972], [9.185, 4.072, 5.712], [2.335, 6.186, 10.904], [6.131, 1.179, 10.722], [7.828, 5.541, 13.334], [7.687, 7.302, 9.529], [2.905, 9.26, 7.705], [5.21, 9.562, 9.193], [6.437, 3.771, 10.425], [3.588, 9.805, 9.028], [1.441, 1.63, 7.408], [7.373, 2.01, 5.892], [2.531, 6.176, 7.422], [7.741, 3.559, 6.343], [5.068, 5.57, 7.702], [2.299, 7.861, 5.481], [6.284, 1.317, 8.163], [2.311, 8.993, 11.712], [1.426, 3.135, 9.809], [6.586, 7.454, 10.687], [8.606, 3.798, 15.348], [7.334, 10.075, 12.789], [8.574, 0.166, 7.434], [8.269, 5.32, 14.86], [7.752, 3.458, 7.999], [5.447, 0.69, 9.368], [7.747, 4.106, 9.47], [6.326, 2.569, 11.571], [6.514, 9.974, 14.157], [7.122, 0.737, 6.907], [2.515, 6.272, 5.804], [0.587, 4.054, 7.427], [3.796, 0.942, 9.235], [5.118, 2.553, 12.613], [3.42, 5.787, 9.788], [2.121, 0.061, 5.504], [1.067, 1.28, 5.839], [10.358, 7.668, 11.09], [4.037, 5.784, 5.327], [10.129, 0.573, 5.504], [2.749, 9.099, 10.181], [3.575, 5.255, 8.256], [0.416, 9.106, 6.929], [7.776, 2.615, 12.369], [7.108, 8.424, 6.508], [2.595, 1.255, 15.09], [5.492, 5.781, 6.141], [1.964, 9.177, 6.378], [9.68, 6.24, 15.105], [10.01, 7.003, 12.544], [1.657, 3.068, 8.144], [7.347, 8.009, 8.067], [1.462, 3.38, 11.446], [7.974, 5.7, 9.311], [6.373, 9.893, 6.348], [0.919, 6.707, 10.301], [2.291, 2.294, 12.272], [10.3, 7.398, 14.091], [0.985, 2.749, 5.13], [1.237, 5.369, 5.256], [8.972, 3.299, 10.152], [6.233, 7.219, 5.875], [6.572, 4.59, 5.815], [0.334, 4.105, 5.827], [7.112, 5.944, 15.8], [7.736, 6.682, 20.174], [2.288, 8.159, 22.05], [0.525, 3.225, 23.865], [4.037, 7.045, 22.337], [5.782, 5.639, 21.851], [6.37, 9.327, 19.335], [3.96, 2.0, 20.159], [7.541, 0.418, 23.802], [2.149, 2.683, 19.132], [4.033, 3.229, 23.863], [0.531, 0.416, 23.808], [4.03, 1.794, 22.338], [5.961, 6.917, 18.188], [0.537, 7.042, 22.343], [9.618, 5.493, 19.752], [7.529, 3.228, 23.861], [7.758, 8.598, 16.872], [2.457, 7.961, 18.707], [2.416, 4.429, 14.969], [8.449, 3.922, 19.275], [9.279, 4.378, 23.438], [9.646, 8.834, 14.479], [4.515, 8.335, 18.883], [2.275, 0.382, 21.853], [9.161, 1.991, 19.158], [8.388, 1.337, 17.43], [5.539, 0.719, 19.661], [2.279, 4.377, 23.438], [3.866, 4.409, 16.716], [5.781, 2.91, 22.043], [3.075, 6.07, 14.094], [4.029, 5.669, 23.804], [0.527, 1.792, 22.336], [4.043, 8.477, 23.865], [5.955, 7.477, 16.174], [0.57, 6.998, 20.261], [5.782, 4.379, 23.432], [7.536, 8.478, 23.863], [5.787, 8.162, 22.042], [3.652, 1.342, 13.357], [4.566, 8.957, 16.933], [9.28, 5.638, 21.857], [8.036, 8.285, 18.815], [7.358, 1.626, 20.141], [9.29, 9.63, 23.434], [9.29, 8.16, 22.05], [0.542, 1.587, 20.133], [4.213, 6.323, 15.774], [5.411, 1.186, 17.668], [0.542, 8.475, 23.87], [0.43, 9.148, 17.035], [2.29, 5.995, 19.529], [9.195, 10.112, 16.514], [7.532, 1.794, 22.332], [5.79, 9.627, 23.433], [3.898, 9.89, 19.859], [4.669, 5.939, 13.058], [5.784, 0.385, 21.851], [7.528, 5.67, 23.81], [7.537, 7.045, 22.337], [4.033, 0.418, 23.806], [2.278, 2.906, 22.053], [9.285, 0.385, 21.847], [2.273, 5.634, 21.855], [5.796, 4.099, 17.59], [10.084, 0.953, 15.102], [4.165, 6.741, 20.192], [2.647, 2.905, 17.194], [0.531, 5.667, 23.815], [2.288, 9.628, 23.438], [3.617, 4.451, 19.026], [9.279, 2.912, 22.045], [6.724, 2.413, 16.069], [2.695, 7.371, 12.037], [0.8, 2.748, 15.713], [9.458, 6.723, 18.179], [2.252, 0.665, 18.217], [1.345, 9.744, 19.522], [7.523, 0.168, 15.268], [5.155, 0.342, 14.474], [6.172, 8.354, 14.327], [3.035, 10.028, 12.661], [3.741, 0.434, 16.627], [4.812, 3.142, 15.451], [9.771, 1.09, 11.624], [9.303, 0.036, 13.264], [0.185, 2.577, 17.785], [1.96, 5.693, 17.486], [1.372, 7.29, 14.574], [9.324, 9.841, 18.881], [5.949, 5.038, 19.534], [0.908, 4.394, 19.702], [6.419, 6.793, 12.577], [0.673, 7.132, 16.865]]}, "structure_after_r2SCAN": {"cell_angstrom": [10.5, 10.5, 29.0], "elements": "Si O Si O O O O O O Si O O Si O O O Si O O O Si O O O Si O O O O O Si O Si Si Si Si Si Si O O O O O Si Si O O O Si O O Si O Si Si O O Si O Si O O O O Si O O O O O Si O O O O Hf O O O O Hf O O Hf O Hf Hf O O O O O Hf O Hf O Hf O Hf Hf Hf O Hf O Hf O Hf O Hf O O Hf O O Hf O Hf O O O O O O Hf Hf Hf Hf O O O O Hf O O O O O O O O O Hf O O Th O Th O O Th O O O O In O O In O O O O Th O In In", "tags": "1101011001111011100000001111101011110001110010010010100110011011100100011222211212221212111121121112121222112221121122111211122112222222111122121111111111111111111111", "positions_angstrom": [[9.368, 2.345, 11.4], [10.61, 3.115, 12.204], [9.562, 9.841, 6.417], [9.053, 7.958, 10.045], [8.583, 8.67, 5.809], [1.914, 4.9, 11.743], [0.528, 8.854, 11.659], [3.155, 3.699, 7.972], [9.185, 4.072, 5.712], [2.283, 6.19, 10.797], [5.944, 1.247, 10.729], [7.71, 5.043, 12.83], [7.67, 7.247, 9.468], [2.905, 9.26, 7.705], [5.117, 9.598, 9.261], [6.592, 3.772, 10.471], [3.504, 9.856, 9.04], [1.441, 1.63, 7.408], [7.373, 2.01, 5.892], [2.531, 6.176, 7.422], [7.741, 3.559, 6.343], [5.068, 5.57, 7.702], [2.299, 7.861, 5.481], [6.284, 1.317, 8.163], [2.208, 8.983, 11.675], [1.384, 3.119, 9.764], [6.473, 7.299, 10.511], [8.336, 3.339, 14.941], [7.413, 9.638, 12.299], [8.574, 0.166, 7.434], [8.055, 4.846, 14.39], [7.752, 3.458, 7.999], [5.37, 0.73, 9.342], [7.868, 4.092, 9.47], [6.447, 2.546, 11.59], [6.482, 9.571, 13.592], [7.122, 0.737, 6.907], [2.515, 6.272, 5.804], [0.587, 4.054, 7.427], [3.733, 0.995, 9.136], [5.438, 2.623, 12.814], [3.441, 5.739, 9.792], [2.121, 0.061, 5.504], [1.067, 1.28, 5.839], [10.307, 7.532, 10.919], [4.037, 5.784, 5.327], [10.129, 0.573, 5.504], [2.552, 9.197, 10.13], [3.575, 5.255, 8.256], [0.416, 9.106, 6.929], [7.947, 2.271, 12.2], [7.108, 8.424, 6.508], [2.284, 0.878, 14.742], [5.492, 5.781, 6.141], [1.964, 9.177, 6.378], [9.456, 5.73, 14.685], [9.932, 6.632, 12.216], [1.657, 3.068, 8.144], [7.347, 8.009, 8.067], [1.53, 3.301, 11.375], [8.103, 5.675, 9.269], [6.373, 9.893, 6.348], [0.937, 6.726, 10.066], [2.639, 2.363, 11.995], [10.094, 6.954, 13.794], [0.985, 2.749, 5.13], [1.237, 5.369, 5.256], [9.125, 3.296, 10.109], [6.233, 7.219, 5.875], [6.572, 4.59, 5.815], [0.334, 4.105, 5.827], [6.832, 5.528, 15.192], [7.467, 6.156, 19.649], [2.007, 7.632, 21.518], [0.244, 2.699, 23.333], [3.756, 6.519, 21.805], [5.501, 5.112, 21.319], [6.081, 8.823, 18.83], [3.688, 1.49, 19.65], [7.26, -0.108, 23.27], [1.84, 2.166, 18.699], [3.752, 2.703, 23.331], [0.25, -0.11, 23.276], [3.75, 1.268, 21.806], [5.753, 6.465, 17.665], [0.256, 6.516, 21.811], [9.346, 5.01, 19.218], [7.248, 2.702, 23.329], [7.497, 8.13, 16.366], [2.17, 7.428, 18.155], [2.244, 3.983, 14.528], [8.128, 3.464, 18.772], [8.998, 3.852, 22.906], [9.43, 8.38, 14.166], [4.24, 7.83, 18.348], [1.994, -0.145, 21.321], [8.862, 1.533, 18.656], [8.088, 0.858, 16.951], [5.261, 0.204, 19.143], [1.998, 3.851, 22.906], [3.569, 3.905, 16.289], [5.5, 2.383, 21.511], [2.864, 5.694, 13.772], [3.748, 5.143, 23.272], [0.246, 1.265, 21.804], [3.762, 7.951, 23.333], [5.735, 7.07, 15.657], [0.303, 6.505, 19.732], [5.501, 3.853, 22.9], [7.255, 7.952, 23.331], [5.506, 7.635, 21.51], [3.721, 1.366, 13.325], [4.265, 8.503, 16.405], [8.999, 5.112, 21.325], [7.731, 7.767, 18.3], [7.048, 1.153, 19.622], [9.009, 9.104, 22.902], [9.009, 7.633, 21.518], [0.226, 1.076, 19.644], [3.996, 5.843, 15.436], [5.133, 0.672, 17.172], [0.26, 7.948, 23.338], [0.262, 8.748, 16.644], [2.039, 5.466, 19.038], [8.976, 9.636, 16.059], [7.251, 1.268, 21.8], [5.509, 9.101, 22.901], [3.607, 9.378, 19.306], [4.44, 5.592, 12.706], [5.503, -0.141, 21.319], [7.247, 5.144, 23.278], [7.256, 6.518, 21.805], [3.752, -0.108, 23.274], [1.997, 2.38, 21.521], [9.004, -0.142, 21.315], [1.992, 5.107, 21.323], [5.549, 3.616, 16.992], [9.892, 0.496, 14.679], [3.901, 6.252, 19.668], [2.29, 2.468, 16.79], [0.25, 5.14, 23.283], [2.007, 9.101, 22.906], [3.405, 3.959, 18.542], [8.998, 2.386, 21.513], [6.485, 1.868, 15.522], [2.632, 7.357, 11.918], [0.522, 2.348, 15.264], [9.214, 6.256, 17.662], [1.922, 0.212, 17.804], [1.01, 9.21, 19.035], [7.375, -0.296, 14.813], [5.217, 0.082, 13.822], [5.996, 7.997, 13.818], [2.888, 10.029, 12.599], [3.362, -0.025, 16.271], [4.345, 2.41, 15.072], [9.882, 0.843, 11.24], [9.357, -0.392, 12.784], [-0.154, 2.124, 17.336], [1.698, 5.138, 17.015], [1.154, 6.868, 14.322], [9.029, 9.306, 18.388], [5.72, 4.505, 18.985], [0.628, 3.9, 19.223], [6.238, 6.322, 12.237], [0.539, 6.731, 16.508]]}, "run_times": ["melt and quench of 2 cells with the learned potential PET-MAD, 64 runs (166 atoms): 2,127 to 7,478 s each on 4 vCPUs (AMD EPYC, Intel Xeon).", "r²SCAN relaxation, 128 runs (166 atoms): 109 to 1,569 s each on 16 vCPUs (AMD EPYC, Intel Xeon).", "HSE06 single point, 4 runs (166 atoms): 486 to 1,029 s each on 16 vCPUs (AMD EPYC, Intel Xeon)."]}